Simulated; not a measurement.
{"case": "Pt in place of Mo at the interface of MoSi₂(110) on Si(001)", "method": "The results below are calculated by density functional theory, and not measured. Each follows the name of its functional. The learned potential PET-MAD relaxed 221 starting structures. From its lowest, r²SCAN in our DFT code (PAW, 500 eV, Gaussian smearing of 0.1 eV) relaxed 20 to 0.02 eV/Å on a shifted 3×2 k-mesh, and gave the listed sites' values on 6×4. The slab has a dipole correction. Its two ends are held, at the distance that PET-MAD's relaxation or else the clean cell gave, unless r²SCAN's stress across it was over 0.3 GPa and so reset that. HSE06, also in our DFT code, ran on the whole cell at r²SCAN's structures. Its value is its difference from r²SCAN on 3×2, added to r²SCAN's. Taking that on 2×1 instead moves the energies and shifts that are given by up to 0.10 eV. For 3 of HSE06's sites our DFT code warned that a state with a gap or unpaired electrons might lie lower, which wasn't pursued. Band edges are the bulk crystal's in the same functional, placed in the cell by the potential at its atoms. For the lower density, only each region's lowest site, and any undistorted rival of a distorted one, were relaxed again by r²SCAN in a wider cell, with spin where they had it and values on 2×3. The meshes leave a change of under about 0.03 eV between the densities unresolved. A site has spin only where a moment is given. Nothing has spin–orbit coupling.", "check_against_measurements": "This method failed its check against measurements: r²SCAN missed 14 segregation and partition energies at silicides and germanides by 0.46 eV (root mean square), against 0.28 eV for guessing zero, though nearly all of those rest on one study each and about half weren't at equilibrium. Its shifts at the lowest site missed 22 measured changes in the effective barrier, mostly at unknown densities of dopant, by 0.26 eV, against 0.29 eV for guessing no change, and had the right sign for only 11 of the 15 that were 0.1 eV or more. No measurement tested the segregation energy from the semiconductor's interior, which site is lowest, the barriers themselves, or any value in HSE06 or at the lower density.", "numerical_checks": "In 24 cases at contacts, r²SCAN single points in VASP came within 0.08 eV of our DFT code's for one segregation energy each and any shift, and a finer k-mesh moved those by up to 0.04 eV. A longer search found no lower site for that energy but for a form of Se in Si that only a dense sheet can take. A slab thinner by a fifth moved four dopants' energies at one contact by up to 0.07 eV from the semiconductor's interior and 0.13 eV from the metal's.", "limits": "This is one ordered interface at 0 K, with one dopant atom in each cell. It has no steps, dislocations, vacancies, clusters or second phases, which can dominate a real sample, and nothing tests whether so much of the dopant would dissolve.", "interface": "Calculated figures here are r²SCAN's, unless another method is named. MoSi₂ (C11b, space group I4/mmm, with a = 3.20 and c = 7.82 Å before straining) is laid with its (110) face on Si(001), and its [1 −1 1] direction along the semiconductor's [1 1 0]. The semiconductor has r²SCAN's own lattice, and the contact is strained to fit it, by +2.3% along that direction and −1.8% across it. This orientation was picked because it fits a small cell, and needn't be the one in which a real film grows. The Si ends in a plane of 6 Si, with 2 bonds between those atoms. The next plane has 2 Si, and the one over it 10 Si and 5 Mo. At the interface, 2 Si lie off the contact's own sites, and are counted with it. The bonds from the semiconductor to the contact, up to 1.2 times the sum of the covalent radii, are 8 Si–Si of 2.41 to 2.62 Å and 6 Si–Mo of 2.50 to 2.71 Å. The slab has 29 Å of the semiconductor under 15 Å of the contact. The contact's far face is held on the strained crystal's sites, and is bare. Hydrogen closes every bond of the semiconductor's far face. The learned potential PET-MAD searched over where each crystal ends and how the two lie, with single atoms of Mo and Si added or removed, and r²SCAN relaxed 10 of its lowest structures. The lowest of those was taken. Short anneals with that potential then found no lower arrangement of the same atoms, and in r²SCAN another is only 0.15 eV higher. The search may have missed a lower structure, and kept only abrupt ones, so any mixing or further reaction of the two crystals is left out. The structure wasn't compared with a measured one.", "definitions": "The segregation energy is that of the cell with Pt on the lowest site found at the interface, less that with it on the lowest found in one side's interior, both in place of Mo. It is negative where the dopant prefers the interface, which reaches from about 3.7 Å under the boundary to 3.2 Å over it. The boundary is the height at which Si, below, meets MoSi₂. The energies in sites count from that lowest site at the interface. Every cell is neutral and has one dopant, so in an interior too the dopants form a sheet. Its carriers can pass to the other side, 1 to 2 nm away, so that reference isn't a bulk crystal's at a set Fermi level. The shift is the doped cell's barrier for electrons less the clean cell's, from the electrostatic potential at the deep atoms of each side, so that it includes any band bending in the first 1 to 2 nm. The barrier for holes changes by as much the other way. A barrier lies between the Fermi level and a band edge of bulk Si, and is negative where the Fermi level is in that band. Pt was also tried in place of Si or as an interstitial, with DFT only where the potential put that near the lowest. Sites that replace different atoms are compared at the chemical potentials that the crystals Si and MoSi₂ set.", "warnings": ["Some of these results are doubtful; see the notes after them."], "dopant_density_in_1e14_per_cm2": 1.12, "segregation_energy_eV": {"from the interior of MoSi₂": {"r2SCAN": -1.72, "HSE06": -2.0}}, "electron_barrier_shift_eV": {"r2SCAN": -0.03, "HSE06": -0.07}, "lowest_site_at_the_interface": {"relaxed_in": "r2SCAN", "place": "the second atomic layer of MoSi₂", "sort": "in place of Mo", "height_over_the_boundary_A": 2.1, "neighbours": "9 Si at 2.47 to 2.92 Å and 2 Mo at 3.04 to 3.11 Å", "replaces_atom": 146}, "barriers_eV": {"r2SCAN": {"clean": {"for electrons": 0.61, "for holes": 0.17}, "doped": {"for electrons": 0.58, "for holes": 0.2}}, "HSE06": {"clean": {"for electrons": 0.82, "for holes": 0.33}, "doped": {"for electrons": 0.75, "for holes": 0.4}}}, "at_a_lower_density_in_r2SCAN": {"dopant_density_in_1e14_per_cm2": 0.56, "segregation_energy_eV": {"from the interior of MoSi₂": -1.75}, "electron_barrier_shift_eV": 0.02, "neighbours_at_the_interface": "9 Si at 2.48 to 2.91 Å and 2 Mo at 3.04 to 3.11 Å"}, "over_all_sorts_of_site_in_r2SCAN": {"lowest_sort": {"at the interface": "in place of Si", "inside Si": "in place of Si", "inside MoSi₂": "in place of Mo"}, "segregation_energy_eV": {"from the interior of Si": -2.08, "from the interior of MoSi₂": -2.61}, "electron_barrier_shift_eV": 0.09}, "sites": [{"relaxed_in": "r2SCAN", "place": "the interior of Si", "sort": "in place of Si", "height_over_the_boundary_A": -15.2, "neighbours": "4 Si at 2.34 to 2.36 Å", "replaces_atom": 63, "moment_muB": {"r2SCAN": 1.0}, "counts_as_the_interface": false, "energy_eV": {"r2SCAN": 1.2}, "raises_the_upper_ends_levels_against_the_lowers_by_eV": {"r2SCAN": 0.33}}, {"relaxed_in": "r2SCAN", "place": "the first atomic layer of Si", "sort": "in place of Si", "height_over_the_boundary_A": -0.1, "neighbours": "6 Si at 2.41 to 2.66 Å and 1 Mo at 2.92 Å", "replaces_atom": 126, "moved_off_that_site_A": 0.5, "largest_move_of_another_atom_A": 0.7, "counts_as_the_interface": true, "energy_eV": {"r2SCAN": -0.88, "HSE06": -0.53}, "electron_barrier_shift_eV": {"r2SCAN": 0.09, "HSE06": 0.13}}, {"relaxed_in": "r2SCAN", "place": "the second atomic layer of MoSi₂", "sort": "in place of Mo", "height_over_the_boundary_A": 2.1, "neighbours": "9 Si at 2.51 to 2.79 Å and 2 Mo at 3.09 to 3.11 Å", "replaces_atom": 182, "largest_move_of_another_atom_A": 0.7, "counts_as_the_interface": true, "energy_eV": {"r2SCAN": 0.31}, "electron_barrier_shift_eV": {"r2SCAN": -0.17}}, {"relaxed_in": "r2SCAN", "place": "the second atomic layer of MoSi₂", "sort": "in place of Mo", "height_over_the_boundary_A": 2.1, "neighbours": "9 Si at 2.49 to 3.04 Å and 2 Mo at 3.09 to 3.12 Å", "replaces_atom": 173, "counts_as_the_interface": true, "energy_eV": {"r2SCAN": 0.05}, "electron_barrier_shift_eV": {"r2SCAN": -0.06}}, {"relaxed_in": "r2SCAN", "place": "the second atomic layer of MoSi₂", "sort": "in place of Mo", "height_over_the_boundary_A": 2.1, "neighbours": "9 Si at 2.47 to 2.92 Å and 2 Mo at 3.04 to 3.11 Å", "replaces_atom": 146, "counts_as_the_interface": true, "energy_eV": {"r2SCAN": 0.0, "HSE06": 0.0}, "electron_barrier_shift_eV": {"r2SCAN": -0.03, "HSE06": -0.07}}, {"relaxed_in": "r2SCAN", "place": "the second atomic layer of MoSi₂", "sort": "in place of Mo", "height_over_the_boundary_A": 2.3, "neighbours": "8 Si at 2.44 to 2.96 Å and 2 Mo at 2.99 to 3.02 Å", "replaces_atom": 146, "moved_off_that_site_A": 0.4, "counts_as_the_interface": true, "energy_eV": {"r2SCAN": 0.01, "HSE06": 0.17}, "electron_barrier_shift_eV": {"r2SCAN": 0.05, "HSE06": 0.04}}, {"relaxed_in": "r2SCAN", "place": "the interior of MoSi₂", "sort": "in place of Mo", "height_over_the_boundary_A": 8.7, "neighbours": "10 Si at 2.57 to 2.74 Å and 4 Mo at 3.13 to 3.27 Å", "replaces_atom": 193, "counts_as_the_interface": false, "energy_eV": {"r2SCAN": 1.72, "HSE06": 2.0}}], "change_in_an_electrons_potential_energy": {"about": "In r²SCAN, with the dopant on that lowest site: the median over the other atoms in slices of 4 Å, against the deep atoms of Si.", "height_over_the_boundary_A": [-29, -26, -22, -18, -14, -10, -6, -2, 2, 5, 10, 14], "eV": [0.0, 0.0, 0.0, 0.0, 0.0, 0.0, -0.01, -0.03, -0.12, -0.06, 0.01, 0.07]}, "structures": {"about": "Cartesian positions in Å, both relaxed in r²SCAN. The doped one has the lowest site at the interface, and began from PET-MAD's relaxed structure. Atoms count from 1.", "cell": [[-7.6993, 0.0, 0.0], [-3.8496, -11.5489, 0.0], [0.0, 0.0, 58.7172]], "boundary_z": 36.64, "held_atoms": [1, 2, 9, 10, 17, 18, 25, 26, 33, 34, 41, 42, 49, 50, 51, 52, 53, 54, 55, 56, 57, 58, 59, 60, 198, 199, 200, 201, 202, 203, 210, 211, 212, 213, 214, 215, 222, 223, 224, 225, 226, 227, 234, 235, 236, 237, 238, 239, 246, 247, 248, 249, 250, 251], "clean": ["Si -3.856 -9.312 7.873", "Si -5.780 -1.961 9.158", "Si -5.780 -0.032 10.518", "Si -3.855 -3.843 11.878", "Si -3.855 -1.918 13.239", "Si -1.930 -5.771 14.599", "Si -1.930 -3.846 15.961", "Si -7.704 -7.695 17.320", "Si -3.856 -5.462 7.873", "Si -9.630 -9.660 9.159", "Si -9.630 -7.731 10.518", "Si -7.705 -11.543 11.878", "Si -7.705 -9.618 13.238", "Si -1.930 -1.921 14.600", "Si -5.779 -11.545 15.961", "Si -7.704 -3.846 17.322", "Si -7.705 -9.312 7.873", "Si -1.931 -1.961 9.158", "Si -1.931 -0.032 10.518", "Si -7.705 -3.843 11.878", "Si -7.705 -1.918 13.239", "Si -5.780 -5.771 14.599", "Si -5.780 -3.846 15.961", "Si -3.855 -7.696 17.321", "Si -7.705 -5.462 7.873", "Si -5.781 -9.660 9.159", "Si -5.780 -7.731 10.518", "Si -3.855 -11.543 11.878", "Si -3.855 -9.618 13.238", "Si -5.780 -1.921 14.600", "Si -9.629 -11.545 15.961", "Si -3.855 -3.846 17.322", "Si -7.705 -1.613 7.873", "Si -5.780 -5.810 9.159", "Si -5.780 -3.881 10.518", "Si -3.855 -7.693 11.878", "Si -3.855 -5.768 13.238", "Si -9.629 -9.621 14.599", "Si -9.630 -7.696 15.960", "Si -7.704 -11.544 17.322", "Si -3.856 -1.613 7.873", "Si -9.630 -5.810 9.159", "Si -1.930 -3.881 10.518", "Si -7.705 -7.693 11.878", "Si -7.705 -5.768 13.238", "Si -5.780 -9.621 14.599", "Si -5.780 -7.696 15.959", "Si -3.854 -11.544 17.322", "H -3.856 -7.839 7.670", "H -3.856 -9.879 6.500", "H -3.855 -6.029 6.500", "H -3.856 -3.989 7.670", "H -7.705 -7.839 7.670", "H -7.705 -9.879 6.500", "H -7.705 -3.989 7.671", "H -7.705 -6.029 6.500", "H -7.705 -0.140 7.669", "H -7.705 -2.180 6.500", "H -3.856 -0.140 7.670", "H -3.856 -2.179 6.500", "Si -7.704 -5.772 18.683", "Si -5.779 -9.619 20.045", "Si -5.778 -7.695 21.409", "Si -3.854 -11.541 22.764", "Si -3.854 -9.621 24.134", "Si -5.785 -1.925 25.479", "Si -5.780 -0.010 26.845", "Si -3.849 -3.821 28.200", "Si -7.704 -1.921 18.682", "Si -5.779 -5.772 20.044", "Si -5.779 -3.847 21.402", "Si -3.854 -7.694 22.774", "Si -3.852 -5.767 24.134", "Si -9.625 -9.623 25.494", "Si -9.617 -7.693 26.849", "Si -3.863 -0.011 28.216", "Si -3.855 -5.772 18.683", "Si -9.629 -9.618 20.045", "Si -9.629 -7.695 21.410", "Si -7.705 -11.545 22.766", "Si -7.702 -9.623 24.131", "Si -1.932 -1.921 25.478", "Si -1.936 -0.008 26.852", "Si -7.713 -3.837 28.231", "Si -3.854 -1.920 18.682", "Si -1.930 -5.773 20.044", "Si -1.930 -3.847 21.402", "Si -7.702 -7.695 22.771", "Si -7.700 -5.766 24.128", "Si -5.780 -9.624 25.497", "Si -5.778 -7.690 26.848", "Si -0.005 -0.020 28.202", "Si -7.704 -9.618 18.683", "Si -1.929 -1.920 20.044", "Si -5.780 -11.544 21.404", "Si -7.704 -3.845 22.762", "Si -7.707 -1.919 24.118", "Si -5.779 -5.762 25.495", "Si -5.787 -3.834 26.859", "Si -3.848 -7.688 28.197", "Si -3.854 -9.619 18.683", "Si -5.779 -1.920 20.044", "Si -9.629 -11.543 21.404", "Si -3.854 -3.849 22.763", "Si -3.858 -1.925 24.121", "Si -1.922 -5.766 25.491", "Si -1.924 -3.835 26.847", "Si -7.695 -7.692 28.221", "Si -3.836 -1.923 29.603", "Si -1.973 -5.756 30.933", "Si -1.922 -3.853 32.334", "Si -7.795 -7.653 33.459", "Si -7.775 -5.882 34.981", "Si -6.288 -8.710 36.560", "Si -7.705 -9.632 29.564", "Si -1.915 -1.905 30.991", "Si -5.693 -11.505 32.349", "Si -7.692 -3.898 33.704", "Si -7.542 -2.010 35.078", "Si -5.976 -6.318 36.410", "Si -7.694 -1.919 29.611", "Si -5.763 -5.743 30.910", "Si -5.752 -3.871 32.350", "Si -4.010 -7.735 33.654", "Si -3.949 -5.806 35.091", "Si -9.625 -8.876 36.279", "Si -3.852 -9.633 29.526", "Si -5.756 -1.939 30.973", "Si -9.564 -11.528 32.285", "Si -3.821 -3.825 33.734", "Si -3.722 -1.792 35.027", "Si -9.705 -6.485 36.242", "Si -3.859 -5.746 29.537", "Si -9.650 -9.627 30.901", "Si -9.777 -7.708 32.252", "Si -7.647 -11.451 33.667", "Si -7.757 -9.443 34.928", "Si -1.781 -1.751 36.389", "Si -7.719 -5.766 29.590", "Si -5.757 -9.648 30.892", "Si -5.836 -7.704 32.189", "Si -7.574 -0.044 33.706", "Si -3.810 -9.670 35.106", "Si -5.587 -1.819 36.459", "Si -7.582 -3.050 38.649", "Mo -10.034 -7.574 38.612", "Si -8.727 -5.231 38.451", "Si -1.766 -1.847 40.937", "Mo -4.283 -6.435 40.936", "Si -3.026 -4.115 40.914", "Si -3.675 -0.670 43.191", "Mo -6.232 -5.285 43.190", "Si -4.949 -2.950 43.187", "Si -3.536 -5.362 38.739", "Mo -6.191 -9.890 38.767", "Si -4.864 -7.569 38.569", "Si -5.599 -4.145 40.949", "Mo -8.162 -8.740 40.895", "Si -6.857 -6.423 40.871", "Si -7.522 -2.990 43.167", "Mo -10.075 -7.588 43.182", "Si -8.795 -5.267 43.167", "Si -3.630 -9.902 38.716", "Mo -2.417 -2.957 38.682", "Si -1.130 -0.745 38.779", "Si -5.584 -8.735 40.898", "Mo -4.311 -1.810 40.958", "Si -6.887 -11.038 40.931", "Si -7.519 -7.608 43.149", "Mo -6.235 -0.658 43.192", "Si -8.792 -9.876 43.158", "Si -7.470 -7.570 38.577", "Mo -6.272 -0.667 38.702", "Si -8.763 -9.938 38.477", "Si -9.408 -6.447 40.850", "Mo -4.311 -11.044 40.942", "Si -3.007 -8.715 40.914", "Si -3.665 -5.300 43.170", "Mo -6.231 -9.895 43.188", "Si -4.942 -7.570 43.176", "Si -3.705 -0.643 38.687", "Mo -6.192 -5.267 38.728", "Si -5.084 -2.856 38.810", "Si -9.449 -11.054 40.876", "Mo -8.165 -4.115 40.942", "Si -6.892 -1.793 40.904", "Si -3.665 -9.913 43.171", "Mo -2.387 -2.968 43.197", "Si -1.095 -0.643 43.184", "Si -4.937 -10.931 36.826", "Si -4.473 -4.067 36.985", "Si -9.444 -11.068 45.432", "Mo -8.157 -4.126 45.445", "Si -6.870 -1.796 45.433", "Si -3.668 -9.914 47.696", "Mo -2.382 -2.969 47.702", "Si -1.094 -0.642 47.696", "Si -5.594 -8.762 49.956", "Mo -4.307 -1.814 49.956", "Si -6.870 -11.035 49.956", "Si -7.518 -7.607 52.217", "Mo -6.231 -0.659 52.217", "Si -8.794 -9.880 52.217", "Si -1.745 -1.833 45.438", "Mo -4.306 -6.435 45.447", "Si -3.021 -4.109 45.437", "Si -3.670 -0.676 47.697", "Mo -6.232 -5.280 47.701", "Si -4.945 -2.953 47.697", "Si -9.443 -11.072 49.956", "Mo -8.156 -4.124 49.956", "Si -6.870 -1.796 49.956", "Si -3.668 -9.917 52.217", "Mo -2.382 -2.969 52.217", "Si -1.095 -0.641 52.217", "Si -9.442 -6.452 45.432", "Mo -4.308 -11.051 45.446", "Si -3.017 -8.724 45.429", "Si -3.669 -5.297 47.697", "Mo -6.232 -9.898 47.702", "Si -4.944 -7.572 47.696", "Si -5.594 -4.143 49.956", "Mo -8.156 -8.744 49.956", "Si -6.870 -6.415 49.956", "Si -7.518 -2.988 52.217", "Mo -10.081 -7.589 52.217", "Si -8.794 -5.261 52.217", "Si -5.596 -4.145 45.436", "Mo -8.155 -8.744 45.442", "Si -6.871 -6.419 45.432", "Si -7.519 -2.987 47.696", "Mo -10.081 -7.589 47.701", "Si -8.794 -5.263 47.695", "Si -1.744 -1.833 49.956", "Mo -4.307 -6.434 49.956", "Si -3.020 -4.106 49.956", "Si -3.668 -0.678 52.217", "Mo -6.231 -5.279 52.217", "Si -4.944 -2.951 52.217", "Si -5.593 -8.759 45.435", "Mo -4.308 -1.815 45.451", "Si -6.869 -11.033 45.438", "Si -7.519 -7.606 47.695", "Mo -6.232 -0.659 47.701", "Si -8.794 -9.881 47.695", "Si -9.443 -6.452 49.956", "Mo -4.307 -11.053 49.956", "Si -3.020 -8.725 49.956", "Si -3.668 -5.297 52.217", "Mo -6.231 -9.899 52.217", "Si -4.944 -7.570 52.217"], "doped": ["Si -3.856 -9.312 7.821", "Si -5.780 -1.961 9.106", "Si -5.776 -0.035 10.465", "Si -3.850 -3.861 11.826", "Si -3.847 -1.940 13.187", "Si -1.921 -5.804 14.548", "Si -1.917 -3.883 15.910", "Si -7.691 -7.743 17.269", "Si -3.856 -5.462 7.821", "Si -9.630 -9.660 9.106", "Si -9.626 -7.734 10.465", "Si -7.700 -11.561 11.826", "Si -7.696 -9.640 13.186", "Si -1.921 -1.954 14.549", "Si -5.767 -11.582 15.909", "Si -7.691 -3.894 17.272", "Si -7.705 -9.312 7.820", "Si -1.931 -1.961 9.106", "Si -1.927 -0.035 10.465", "Si -7.700 -3.861 11.826", "Si -7.696 -1.940 13.187", "Si -5.770 -5.804 14.548", "Si -5.767 -3.883 15.910", "Si -3.841 -7.744 17.270", "Si -7.705 -5.462 7.821", "Si -5.781 -9.660 9.106", "Si -5.776 -7.734 10.465", "Si -3.850 -11.561 11.826", "Si -3.847 -9.640 13.186", "Si -5.770 -1.955 14.549", "Si -9.616 -11.582 15.909", "Si -3.841 -3.894 17.272", "Si -7.705 -1.613 7.820", "Si -5.780 -5.810 9.106", "Si -5.776 -3.885 10.466", "Si -3.850 -7.711 11.826", "Si -3.847 -5.790 13.187", "Si -9.620 -9.654 14.547", "Si -9.617 -7.733 15.908", "Si -7.690 -11.592 17.270", "Si -3.856 -1.613 7.820", "Si -9.630 -5.810 9.106", "Si -1.926 -3.885 10.466", "Si -7.700 -7.711 11.826", "Si -7.696 -5.790 13.187", "Si -5.770 -9.654 14.547", "Si -5.767 -7.733 15.908", "Si -3.841 -11.593 17.270", "H -3.856 -7.839 7.618", "H -3.856 -9.879 6.448", "H -3.855 -6.029 6.448", "H -3.856 -3.989 7.618", "H -7.705 -7.839 7.617", "H -7.705 -9.879 6.448", "H -7.705 -3.989 7.618", "H -7.705 -6.029 6.448", "H -7.705 -0.140 7.617", "H -7.705 -2.180 6.447", "H -3.856 -0.140 7.618", "H -3.856 -2.179 6.447", "Si -7.687 -5.824 18.632", "Si -5.761 -9.683 19.993", "Si -5.756 -7.764 21.357", "Si -3.832 -11.617 22.715", "Si -3.829 -9.702 24.088", "Si -5.759 -2.017 25.430", "Si -5.753 -0.105 26.799", "Si -3.816 -3.933 28.137", "Si -7.687 -1.972 18.632", "Si -5.761 -5.836 19.994", "Si -5.757 -3.913 21.351", "Si -3.831 -7.776 22.722", "Si -3.824 -5.851 24.078", "Si -9.600 -9.714 25.449", "Si -9.588 -7.784 26.803", "Si -3.835 -0.123 28.170", "Si -3.838 -5.824 18.632", "Si -9.610 -9.682 19.993", "Si -9.607 -7.764 21.358", "Si -7.682 -11.623 22.718", "Si -7.677 -9.705 24.085", "Si -1.902 -2.013 25.429", "Si -1.906 -0.109 26.809", "Si -7.672 -3.959 28.172", "Si -3.837 -1.971 18.631", "Si -1.912 -5.837 19.994", "Si -1.909 -3.913 21.351", "Si -7.680 -7.777 22.720", "Si -7.674 -5.850 24.072", "Si -5.754 -9.718 25.453", "Si -5.750 -7.784 26.800", "Si 0.026 -0.129 28.163", "Si -7.687 -9.671 18.631", "Si -1.911 -1.983 19.993", "Si -5.759 -11.610 21.355", "Si -7.682 -3.923 22.710", "Si -7.681 -2.000 24.067", "Si -5.751 -5.860 25.436", "Si -5.754 -3.939 26.797", "Si -3.819 -7.787 28.150", "Si -3.837 -9.672 18.632", "Si -5.761 -1.983 19.993", "Si -9.607 -11.609 21.354", "Si -3.831 -3.926 22.713", "Si -3.832 -2.007 24.074", "Si -1.894 -5.860 25.437", "Si -1.888 -3.935 26.792", "Si -7.666 -7.794 28.177", "Si -3.808 -2.049 29.545", "Si -1.947 -5.874 30.895", "Si -1.912 -3.973 32.300", "Si -7.746 -7.720 33.409", "Si -7.793 -5.995 35.014", "Si -6.490 -8.653 36.590", "Si -7.672 -9.741 29.512", "Si -1.873 -2.060 30.904", "Si -5.619 -11.667 32.227", "Si -7.708 -4.027 33.700", "Si -7.563 -2.117 35.048", "Si -5.907 -6.333 36.366", "Si -7.644 -2.052 29.552", "Si -5.724 -5.849 30.875", "Si -5.736 -4.004 32.356", "Si -3.962 -7.900 33.628", "Si -3.891 -6.002 35.079", "Si -9.437 -9.224 36.047", "Si -3.820 -9.733 29.479", "Si -5.716 -2.083 30.936", "Si -9.507 -11.657 32.217", "Si -3.791 -3.980 33.739", "Si -3.729 -1.904 34.985", "Si -9.698 -6.860 36.265", "Si -3.827 -5.846 29.491", "Si -9.613 -9.743 30.850", "Si -9.736 -7.832 32.211", "Si -7.545 -11.627 33.539", "Si -7.589 -9.601 34.720", "Si -1.802 -1.774 36.356", "Si -7.686 -5.875 29.556", "Si -5.728 -9.755 30.844", "Si -5.779 -7.808 32.152", "Si -7.532 -0.218 33.614", "Si -3.738 -9.881 35.010", "Si -5.609 -1.841 36.417", "Si -7.539 -2.955 38.689", "Pt -10.127 -7.457 38.763", "Si -8.679 -5.047 38.420", "Si -1.770 -1.809 40.921", "Mo -4.300 -6.407 40.921", "Si -3.030 -4.081 40.924", "Si -3.681 -0.654 43.186", "Mo -6.241 -5.268 43.174", "Si -4.955 -2.932 43.188", "Si -3.555 -5.262 38.761", "Mo -6.217 -9.889 38.752", "Si -4.941 -7.573 38.587", "Si -5.607 -4.123 40.936", "Mo -8.192 -8.698 40.864", "Si -6.880 -6.402 40.869", "Si -7.527 -2.969 43.170", "Mo -10.088 -7.571 43.170", "Si -8.798 -5.235 43.193", "Si -3.678 -9.974 38.654", "Mo -2.398 -2.919 38.680", "Si -1.129 -0.693 38.719", "Si -5.601 -8.717 40.898", "Mo -4.318 -1.789 40.940", "Si -6.908 -11.011 40.921", "Si -7.530 -7.595 43.139", "Mo -6.241 -0.638 43.177", "Si -8.804 -9.861 43.163", "Si -7.540 -7.550 38.578", "Mo -6.274 -0.681 38.686", "Si -8.802 -10.007 38.230", "Si -9.430 -6.394 40.963", "Mo -4.309 -11.010 40.911", "Si -3.032 -8.719 40.961", "Si -3.680 -5.279 43.179", "Mo -6.243 -9.878 43.166", "Si -4.956 -7.554 43.181", "Si -3.698 -0.628 38.708", "Mo -6.208 -5.269 38.713", "Si -5.052 -2.853 38.779", "Si -9.456 -11.033 40.853", "Mo -8.184 -4.099 40.917", "Si -6.892 -1.768 40.917", "Si -3.678 -9.906 43.182", "Mo -2.390 -2.950 43.183", "Si -1.103 -0.623 43.180", "Si -5.118 -10.887 36.701", "Si -4.461 -4.075 36.944", "Si -9.449 -11.058 45.436", "Mo -8.162 -4.114 45.437", "Si -6.875 -1.782 45.434", "Si -3.673 -9.910 47.700", "Mo -2.384 -2.963 47.697", "Si -1.097 -0.634 47.700", "Si -5.594 -8.762 49.956", "Mo -4.307 -1.814 49.956", "Si -6.870 -11.035 49.956", "Si -7.518 -7.607 52.217", "Mo -6.231 -0.659 52.217", "Si -8.794 -9.880 52.217", "Si -1.750 -1.820 45.441", "Mo -4.312 -6.424 45.438", "Si -3.027 -4.094 45.441", "Si -3.673 -0.671 47.700", "Mo -6.235 -5.274 47.696", "Si -4.948 -2.946 47.700", "Si -9.443 -11.072 49.956", "Mo -8.156 -4.124 49.956", "Si -6.870 -1.796 49.956", "Si -3.668 -9.917 52.217", "Mo -2.382 -2.969 52.217", "Si -1.095 -0.641 52.217", "Si -9.449 -6.443 45.442", "Mo -4.315 -11.038 45.436", "Si -3.025 -8.713 45.439", "Si -3.673 -5.292 47.701", "Mo -6.234 -9.892 47.696", "Si -4.947 -7.565 47.699", "Si -5.594 -4.143 49.956", "Mo -8.156 -8.744 49.956", "Si -6.870 -6.415 49.956", "Si -7.518 -2.988 52.217", "Mo -10.081 -7.589 52.217", "Si -8.794 -5.260 52.217", "Si -5.601 -4.133 45.438", "Mo -8.162 -8.732 45.432", "Si -6.876 -6.409 45.433", "Si -7.522 -2.981 47.700", "Mo -10.084 -7.583 47.697", "Si -8.796 -5.255 47.699", "Si -1.744 -1.833 49.956", "Mo -4.307 -6.434 49.956", "Si -3.020 -4.106 49.956", "Si -3.668 -0.678 52.217", "Mo -6.231 -5.279 52.217", "Si -4.944 -2.951 52.217", "Si -5.602 -8.748 45.438", "Mo -4.313 -1.803 45.442", "Si -6.877 -11.021 45.436", "Si -7.522 -7.602 47.698", "Mo -6.235 -0.652 47.696", "Si -8.796 -9.873 47.696", "Si -9.443 -6.452 49.956", "Mo -4.307 -11.053 49.956", "Si -3.020 -8.725 49.956", "Si -3.668 -5.297 52.217", "Mo -6.231 -9.898 52.217", "Si -4.944 -7.570 52.217"]}, "notes_on_the_results": {"warnings": ["At the interface r²SCAN puts Pt 0.88 eV lower in place of Si, so the main values aren't those of its lowest site."]}, "run_times": ["r²SCAN relaxation in our DFT code, 26 runs (251 to 252 atoms): 307 to 830 s each on 16 vCPUs (AMD EPYC).", "search of the dopant's sites with the learned potential PET-MAD (251 atoms): 995 s on 16 vCPUs (AMD EPYC).", "r²SCAN single point in our DFT code, 12 runs (2 to 251 atoms): 3 to 203 s each on 16 vCPUs (AMD EPYC).", "r²SCAN single point in our DFT code, 11 runs (251 to 502 atoms): 242 to 565 s each on 32 vCPUs (AMD EPYC).", "run in our DFT code that needed a larger machine (251 atoms): 572 s on 16 vCPUs (AMD EPYC).", "r²SCAN relaxation in our DFT code, 4 runs (251 to 502 atoms): 722 to 931 s each on 32 vCPUs (AMD EPYC).", "run in our DFT code that needed a larger machine (251 atoms): 1,300 s on 60 vCPUs (Intel Xeon).", "r²SCAN single point in our DFT code (251 atoms): 1,122 s on 60 vCPUs (Intel Xeon).", "HSE06 single point in our DFT code, 10 runs (251 atoms): 134 to 558 s each on 32 vCPUs (AMD EPYC).", "HSE06 single point in our DFT code (2 atoms): 7 s on 16 vCPUs (AMD EPYC).", "HSE06 single point in our DFT code (3 atoms): 37 s on 16 vCPUs (AMD EPYC).", "r²SCAN band edges of a bulk crystal in our DFT code, 2 runs (2 atoms): 5 s each on 16 vCPUs (AMD EPYC).", "HSE06 band edges of a bulk crystal in our DFT code (2 atoms): 7 s on 16 vCPUs (AMD EPYC)."]}